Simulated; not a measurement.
{"formula": "AgBi2F8", "space_group": "C2/m", "property": "lattice thermal conductivity", "of": {"temperature_K": 300}, "method": {"name": "harmonic phonons by finite displacements in r²SCAN", "program": "Our DFT code for the forces and phonopy 4.13 for the interpolation, with our own scripts for the force constants and sums", "known_error": "In our tests of r²SCAN, 11 of 136 crystals with a measured structure had an imaginary mode, and in 7 crystals whose lowest mode was at 20i to 73i cm⁻¹, VASP's lay within 9 cm⁻¹ of it."}, "notes": ["Its magnetic state has less symmetry than its space group, as has any distortion that comes with it, which can split modes, and where it makes two kinds of one named point, the softer is listed.", "Wavevectors q are in the reciprocal axes of the conventional cell.", "The vibrations are calculated without spin–orbit coupling, which can shift them with such heavy atoms.", "The remaining notes are on the crystal's structure and ground state.", "r²SCAN can choose the wrong magnetic order, or give one to a crystal that really has none."], "caution": "The crystal's structure or ground state is in some doubt; see the notes after the results.", "values": {"conductivity_W_per_m_K": null}, "structure": {"cell": {"a": 14.717, "b": 3.631, "c": 5.823, "beta": 108.34}, "sites": [["Ag", "2a", 0, 0, 0], ["Bi", "4i", 0.3238, 0, 0.3122], ["F", "4i", 0.0943, 0, 0.4738], ["F", "4i", 0.1776, 0, 0.9681], ["F", "4i", 0.2857, 0, 0.6688], ["F", "4i", 0.4677, 0, 0.1726]], "relaxed_in": "r²SCAN", "starting_structure": "a calculated one from the Alexandria database"}, "ground_state": {"method": "r²SCAN", "program": "our DFT code", "energy_above_hull_meV_per_atom": 49, "magnetic_order": "antiferromagnetic"}, "notes_on_the_results": {"notes": ["No conductivity was calculated, since the Boltzmann equation needs every phonon to be real.", "There are imaginary modes at 3 of the 8 wavevectors that were calculated. The lowest calculated mode is 50i cm⁻¹ at q = (1, 0, 1/2). It has 71% of its kinetic energy on F and 29% on Bi, and moves the atoms mostly along b. F moves furthest. So the crystal would distort at 0 K, unless zero-point motion prevents it. Heat can make such a structure stable, which harmonic phonons can't show. The interpolation between the waves goes down to 70i cm⁻¹, which may be its own error.", "The remaining notes are on the crystal's structure and ground state.", "Without a U, the gap in r²SCAN of a compound with moments on an open d shell can be several times too narrow."]}, "run_times": {"this_property": ["Our DFT code, r²SCAN single point, 163 runs (spin-polarised): from 51 s (22 atoms, 216 k-points) to 4.3 min (44 atoms, 108 k-points) on 16 vCPUs (AMD EPYC), summing to 6.8 h.", "Our DFT code, PBEsol+U single point, 4 runs (22 atoms, spin-polarised): from 12 s (24 k-points, light settings) to 26 s (36 k-points) on 4 vCPUs (AMD EPYC), summing to 74 s.", "Our DFT code, PBEsol+U single point, 2 runs (22 atoms, spin-polarised): 25 s (144 k-points) and 27 s (192 k-points) on 16 vCPUs (AMD EPYC).", "Our DFT code, PBEsol+U search for the lowest filling of the orbitals, 2 runs (22 atoms, 12 k-points, spin-polarised, light settings): 8 to 13 s each on 4 vCPUs (AMD EPYC).", "Our DFT code, PBEsol+U relaxation (22 atoms, 75 k-points, spin-polarised, 6 steps): 19 s on 16 vCPUs (AMD EPYC).", "Our DFT code, PBEsol+U single point with band energies, 2 runs (22 atoms, 144 k-points, spin-polarised): 32 s (bands at 248 k-points) and 42 s (bands at 75 k-points) on 16 vCPUs (AMD EPYC).", "Our DFT code, PBEsol+U DFPT permittivity and Born charges with their ground state (22 atoms, 144 k-points, further k-points of its own for the field's response, spin-polarised): 2.5 min on 16 vCPUs (AMD EPYC).", "phonopy, phonon spectrum and thermal properties from given force constants (11 atoms): 6 s on 4 vCPUs (AMD EPYC).", "phonopy, phonon density of states from given force constants (11 atoms): 8 s on 4 vCPUs (Intel Xeon).", "Together these used 110 vCPU-hours."]}}